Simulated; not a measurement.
{"formula": "ScAuGe", "space_group": "P6_3mc", "property": "plasma frequency and Fermi velocity", "method": {"name": "r²SCAN", "program": "The DFT code and BoltzTraP2 26.3.1", "known_error": "In our tests on 28 metals, its plasma frequencies missed the measured ones by 13% in the median and were mostly too high, most of all in the magnets Fe and FeSn, at 1.7 and 2.6 times the measured."}, "notes": ["BoltzTraP2 interpolated the bands from 384 irreducible k-points. The sums over the Fermi surface are at 300 K, without spin–orbit coupling. The plasma frequency is Drude's, unscreened. All electrons are taken to have one mean free path λ, which isn't calculated. Correlations that make electrons heavier are left out."], "caution": "Some of these results are doubtful; see the notes after them.", "values": {"plasma_frequency_eV": 1.2, "rms_fermi_velocity_1e5_m_per_s": 2.57, "resistivity_times_mean_free_path_1e-16_ohm_m2": 151, "lowest_plasma_frequency_eV": 0.84, "highest_plasma_frequency_eV": 1.34, "resistivity_times_mean_free_path_along_best_axis_1e-16_ohm_m2": 146, "resistivity_times_mean_free_path_along_worst_axis_1e-16_ohm_m2": 161}, "structure": {"cell": {"a": 4.324, "c": 6.913}, "sites": [["Sc", "2a", 0, 0, 0], ["Au", "2b", "1/3", "2/3", 0.195], ["Ge", "2b", "1/3", "2/3", 0.7979]], "relaxed_in": "r²SCAN", "starting_structure": "a measured one from the Crystallography Open Database"}, "ground_state": {"method": "r²SCAN", "program": "dft", "energy_above_hull_meV_per_atom": 0, "magnetic_order": "none"}, "notes_on_the_results": {"notes": ["The plasma frequency is 1.34 eV in the ab plane and 0.84 along c, with a root mean square of 1.20.", "The resistivity times λ is 146 × 10⁻¹⁶ Ω m² in the ab plane and 161 along c, with a harmonic mean of 151.", "In this method it has few carriers, whose number rests on a slight overlap of the bands, so these figures are only rough."]}, "run_times": {"this_property": ["r²SCAN single point with band energies, 2 runs (6 atoms, 486 k-points): 21 s (bands at 64 k-points) and 30 s (bands at 162 k-points) on 4 vCPUs (Intel Xeon).", "r²SCAN single point with band energies, 3 runs (6 atoms, 486 k-points): from 11 s to 22 s (both of those: bands at 320 k-points) on 16 vCPUs (AMD EPYC), summing to 46 s.", "BoltzTraP2, band interpolation and Boltzmann transport, 3 runs (6 atoms): from 4 s (5 bands, 64 irreducible k-points) to 4 s (6 bands, 384 irreducible k-points) on 4 vCPUs (Intel Xeon), summing to 12 s.", "Together these used 16 vCPU-minutes."]}}